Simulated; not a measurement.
{"formula": "Fe2NiB", "space_group": "Pnma", "property": "electric field gradients and quadrupole couplings", "method": {"name": "r²SCAN", "program": "our DFT code", "known_error": "In our tests on 74 crystals, none a known magnet or with a U, 83 quadrupole couplings lay typically 10% from the measured ones, but small ones can be far off, and in four salts with nearly degenerate d orbitals Fe's Mössbauer splittings were mostly 1.6 to 3 times too large."}, "notes": ["The gradients are for atoms at rest. Vzz is the tensor's principal value of largest size. A coupling is the size of eQVzz/h, for the isotope's tabulated quadrupole moment Q (Stone, IAEA, INDC(NDS)-0833, 2021).", "The gradient at Ni is less sure than the known error says. In our repeats of gradients over 0.3 × 10²¹ V/m² that passed our other checks, our DFT code's and VASP's sizes differed by over a quarter at 17 of 48 sites of Ni and 12 of 44 of Ir, against 4% of all others.", "The gradients are those of the magnetic state, whose order, uneven filling of the orbitals or slight distortion can give a site a gradient or an asymmetry that the structure's symmetry forbids. Where it makes a site's atoms differ, the largest is given. An NQR line leaves out the hyperfine field of that order, which would split it.", "The remaining notes are on the crystal's structure and ground state.", "A real form can lie above another if it is made at high pressure or temperature. DFT can also misrank two forms, as r²SCAN puts rutile above anatase, and hcp Co above bcc.", "r²SCAN puts the magnetic metals Cr, Fe and Co too low in energy beside many of their compounds, so one that has been made can seem unstable, most of all where that element is among its competing phases.", "r²SCAN can give a metal moments that are too large, or that the real one lacks, and can choose the wrong order."], "caution": "Some of these results are doubtful; see the notes after them.", "values": {"sites": {"Fe": {"Vzz_1e21_V_per_m2": 3.77, "asymmetry": 0.92}, "Ni": {"Vzz_1e21_V_per_m2": -0.81, "asymmetry": 0.98, "isotope": "61Ni", "quadrupole_coupling_size_MHz": 3.19, "highest_NQR_line_MHz": 1.83}, "B": {"Vzz_1e21_V_per_m2": 0.37, "asymmetry": 0.88, "Vzz_axis": "at 49° to its shortest bond (to Ni)", "isotope": "11B", "quadrupole_coupling_size_MHz": 0.364, "highest_NQR_line_MHz": 0.204}}}, "structure": {"cell": {"a": 5.316, "b": 6.586, "c": 4.466}, "sites": [["Fe", "8d", 0.1766, 0.0607, 0.1543], ["Ni", "4c", 0.0257, 0.25, 0.6296], ["B", "4c", 0.3733, 0.25, 0.4585]], "relaxed_in": "r²SCAN", "starting_structure": "a calculated one from the Materials Project"}, "ground_state": {"method": "r²SCAN", "program": "our DFT code", "energy_above_hull_meV_per_atom": 72, "magnetic_order": "ferromagnetic"}, "notes_on_the_results": {"notes": ["By Löwdin's projections, B's p orbital along the axis of Vzz holds 0.98 electrons, and the two across it 1.02 each on average. These counts move charge from anions to cations, so they compare only between sites with like neighbours, and to about 0.03 electron. In our tests an imbalance of under 0.2 electron followed the gradient poorly.", "At Fe and Ni, a coarser mesh of k-points may change the gradient by up to a quarter, or by 0.04 × 10²¹ V/m² where it is small.", "Where the asymmetry is near 1, Vzz's sign and axis say little.", "The remaining notes are on the crystal's structure and ground state.", "Another structure of this formula, one from the Materials Project in space group I-4, lies 11 meV per atom below the crystal."]}, "run_times": {"this_property": ["Our DFT code, r²SCAN single point with electric field gradients, 2 runs (16 atoms, spin-polarised): 53 s (560 k-points) and 1.7 min (1,188 k-points) on 16 vCPUs (AMD EPYC).", "Our DFT code, r²SCAN single point (16 atoms, 560 k-points, spin-polarised): 66 s on 16 vCPUs (AMD EPYC).", "Together these used 59 vCPU-minutes."]}}